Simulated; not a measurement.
{"formula": "LiTl3U2Se6", "space_group": "C2/m", "property": "orbital make-up of the electronic states", "method": {"name": "r²SCAN+rVV10, with Löwdin's projections of the states", "program": "our DFT code", "known_error": "In our tests on 61 crystals, our DFT code and VASP agreed within 0.05 eV on a centre and 1 point on a share nine times in ten, but another choice of orbitals often changes a share by 10 to 60% of itself, and typically moves a centre by 0.1 eV, or by 0.3 for an early metal's d and 0.7 for a metal's p."}, "notes": ["Our DFT code projects the states on free atoms' orbitals, made orthogonal by Löwdin's method, and our own script averages over energy, so counts and shares are approximate.", "A shell's centre is the mean energy of the middle 80% of its filled states, over all its element's atoms, and its marks are the means around their 10% and 90% points. Its count includes its share of the bonds, so a formally empty shell has one too.", "Energies are from the Fermi level, and states are counted down to −12 eV, or −17 for Tl 6s, Tl 6p, U 6d and Se 4p. A shell may have gaps between its marks, so its centre is a mean and needn't be a level. Weight in a distant band can pull a mark far out, and the centre too.", "In reality the 5f states of U are much changed by spin–orbit coupling and by correlation, which are left out, so their figures are only a rough guide.", "Densities of states are of both spins, and are converged to about 5%, except beside narrow peaks and in dips. Those at the Fermi level are averaged over about 0.1 eV, so beside a steep edge they take in its tail.", "The rest of the states lies in shells that aren't named, such as most elements' outer s, or in no orbital, as between the atoms. Most metals' empty p shells aren't projected on, so their neighbours' counts and shares take in part of that weight.", "The d shell of U is wide enough to take in part of the neighbours' states, so its weight in the filled states and at the Fermi level can be too high.", "These states are calculated without spin–orbit coupling, which would split Se 4p and Tl 6p.", "The remaining notes are on the crystal's structure and ground state.", "A partly filled 5f shell has several states in r²SCAN, and a calculation can end in one that is up to 0.1 eV per atom above the lowest, with another gap and another ranking of the magnetic orders.", "The ground state's moments on uranium are the spins alone, without the orbital moments that spin–orbit coupling brings. The real moments on uranium, and their order, may be quite different, or they may vanish.", "r²SCAN puts the filled 5f levels of uranium too high and the empty ones too low, which can close a gap, and then makes its magnetic order unreliable.", "r²SCAN+rVV10 can give a metal moments that are too large, or that the real one lacks, and can choose the wrong order."], "caution": "The crystal's structure or ground state is in some doubt; see the notes after the results.", "values": {"filled_shells": {"Tl 6s": {"electrons_per_atom": 1.9, "centre_eV": -5.1, "lower_mark_eV": -6.6, "upper_mark_eV": -1.6}, "Tl 6p": {"electrons_per_atom": 0.9, "centre_eV": null, "lower_mark_eV": null, "upper_mark_eV": -2.2}, "U 6d": {"electrons_per_atom": 2.4, "centre_eV": null, "lower_mark_eV": null, "upper_mark_eV": -1.9}, "U 5f": {"electrons_per_atom": 2.9, "centre_eV": -1.0, "lower_mark_eV": -2.5, "upper_mark_eV": -0.2}, "Se 4p": {"electrons_per_atom": 4.5, "centre_eV": -2.79, "lower_mark_eV": -4.5, "upper_mark_eV": -1.7}}, "states_at_the_fermi_level_per_eV_per_atom": 0.19, "mean_states_per_eV_per_atom_in_ranges_from_the_fermi_level": {"−1.5 to 0 eV": 0.34, "−0.3 to 0 eV": 0.23, "0 to 0.3 eV": 0.2, "0 to 1.5 eV": 0.69}, "shares_at_the_fermi_level_percent": {"U 5f": 80, "Se 4p": 10, "U 6d": 5, "Tl 6p": 2, "the rest": 2}, "states_at_the_fermi_level_per_eV_per_atom_of_its_element": {"Tl 6s": 0.002, "Tl 6p": 0.012, "U 6d": 0.062, "U 5f": 0.91, "Se 4p": 0.039}}, "structure": {"cell": {"a": 7.159, "b": 12.404, "c": 8.02, "beta": 107.02}, "sites": [["Li", "2a", 0, 0, 0], ["Tl", "2d", 0, 0.5, 0.5], ["Tl", "4h", 0, 0.1614, 0.5], ["U", "4g", 0, 0.3331, 0], ["Se", "4i", 0.2747, 0, 0.8007], ["Se", "8j", 0.2415, 0.1731, 0.2085]], "relaxed_in": "r²SCAN+rVV10", "starting_structure": "a calculated one from the Alexandria database"}, "ground_state": {"method": "r²SCAN+rVV10", "program": "our DFT code", "energy_above_hull_meV_per_atom": 0, "magnetic_order": "ferromagnetic"}, "notes_on_the_results": {"notes": ["Part of Tl 6p lies far down, among the s bands, which pull its lower mark down to −12.9 eV, and can pull its centre too, which comes out at −4.80 eV, so neither is given as a value.", "Part of U 6d lies far down, among the s bands, which pull its lower mark down to −13.0 eV, and can pull its centre too, which comes out at −4.45 eV, so neither is given as a value.", "Within 1.5 eV of the Fermi level the density of states, per eV and atom and averaged over about 0.1 eV, is highest (2.30) at +1.45 eV. Within 1.5 eV of the Fermi level it is lowest (0.041) at −1.00 eV.", "The remaining notes are on the crystal's structure and ground state.", "The gap depends on the magnetic order: on the k-points of the final runs in r²SCAN+rVV10, an order with opposed spins at +14.9 meV per U has a gap of about 0.4 eV, where the given order has none.", "The ground state's bands, in r²SCAN+rVV10, touch or overlap only slightly, and that functional can close a real gap."]}, "run_times": {"this_property": ["Our DFT code, r²SCAN+rVV10 single point with density of states (12 atoms, 180 k-points, 1,089-point k-mesh for the density of states, spin-polarised): 3.3 min on 16 vCPUs (Intel Xeon)."]}}